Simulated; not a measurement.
{"formula": "SrAg2Ga2", "space_group": "I4/mmm", "property": "plasma frequency and Fermi velocity", "method": {"name": "r²SCAN", "program": "The DFT code and BoltzTraP2 26.3.1", "known_error": "In our tests on 28 metals, its plasma frequencies missed the measured ones by 13% in the median and were mostly too high, most of all in the magnets Fe and FeSn, at 1.7 and 2.6 times the measured."}, "notes": ["BoltzTraP2 interpolated the bands from 1183 irreducible k-points. The sums over the Fermi surface are at 300 K, without spin–orbit coupling. The plasma frequency is Drude's, unscreened. All electrons are taken to have one mean free path λ, which isn't calculated. Correlations that make electrons heavier are left out.", "The remaining notes are on the crystal's structure and ground state.", "Another structure of this formula, one from OQMD in space group I4/mmm too but with its atoms arranged differently, lies 73 meV per atom below the crystal."], "structure": {"cell": {"a": 4.44, "c": 11.263}, "sites": [["Sr", "2a", 0, 0, 0], ["Ag", "4e", 0, 0, 0.3764], ["Ga", "4d", 0, 0.5, 0.25]], "relaxed_in": "r²SCAN", "starting_structure": "a calculated one from the Open Quantum Materials Database"}, "values": {"plasma_frequency_eV": 6.24, "rms_fermi_velocity_1e5_m_per_s": 8.53, "resistivity_times_mean_free_path_1e-16_ohm_m2": 11.3, "lowest_plasma_frequency_eV": 4.56, "highest_plasma_frequency_eV": 6.92, "resistivity_times_mean_free_path_along_best_axis_1e-16_ohm_m2": 9.29, "resistivity_times_mean_free_path_along_worst_axis_1e-16_ohm_m2": 19.8}, "ground_state": {"method": "r²SCAN", "program": "dft", "energy_above_hull_meV_per_atom": 96, "magnetic_order": "none"}, "notes_on_the_results": {"notes": ["The plasma frequency is 6.92 eV in the ab plane and 4.56 along c, with a root mean square of 6.24. On their own k-mesh, these sums have 0.45 states per eV and atom at the Fermi level.", "The resistivity times λ is 9.29 × 10⁻¹⁶ Ω m² in the ab plane and 19.8 along c, with a harmonic mean of 11.3."]}, "run_times": {"this_property": ["r²SCAN single point with band energies, 5 runs (5 atoms, 400 k-points): from 10 s (bands at 87 k-points) to 38 s (bands at 320 k-points) on 4 vCPUs (Intel Xeon), summing to 2.2 min.", "r²SCAN single point with band energies, 2 runs (5 atoms, 400 k-points): 14 s (bands at 1,183 k-points) and 18 s (bands at 444 k-points) on 16 vCPUs (Intel Xeon).", "BoltzTraP2, band interpolation and Boltzmann transport, 4 runs (5 atoms, 4 bands): from 8 s (87 irreducible k-points) to 14 s (1,183 irreducible k-points) on 4 vCPUs (AMD EPYC), summing to 39 s.", "Together these used 20 vCPU-minutes."]}}